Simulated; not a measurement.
{"material": "amorphous Si₈₀Mg₂₀ oxide", "nominal_atomic_percent": {"Mg": 7.14, "O": 64.29, "Si": 28.57}, "how_its_cells_were_made": "The learned potential PET-MAD-S 1.6 cooled 6 melts of about 98 atoms (starting temperature 3900 to 4500 K) at 85 to 98 K/ps, with its pressure corrected to DFT's, to 45% of their starting temperature, and then to 300 K in a few ps. VASP, in r²SCAN+rVV10 without spin, then relaxed each glass's atoms and volume at 0 K. Springs kept the hot anions from pairing. So fast a quench leaves more disorder than a real glass has, and the composition may really crystallise or unmix.", "cell": "Number 4 of 6. One cell's values scatter about the glass's.", "atoms_in_the_cell": {"Mg": 7, "O": 63, "Si": 28}, "structure": {"method": "A learned potential's quench, last relaxed in r²SCAN+rVV10 by our DFT code.", "cubic_cell_side_angstrom": 11.313, "positions_angstrom": {"Mg": [[4.5, 3.95, 9.43], [10.39, 1.6, 4.62], [10.21, 4.63, 9.12], [8.84, 6.9, 10.6], [7.86, 9.43, 7.42], [4.62, 3.76, 5.79], [6.47, 5.86, 7.09]], "O": [[7.36, 1.96, 7.87], [10.45, 0.11, 3.53], [7.11, 2.94, 3.53], [4.32, 6.61, 11.03], [2.4, 8.19, 10.37], [10.23, 6.41, 6.16], [6.65, 10.27, 6.31], [9.71, 3.3, 7.88], [0.6, 1.85, 8.85], [4.38, 9.15, 1.7], [4.99, 3.25, 7.66], [5.44, 0.22, 2.05], [0.02, 8.93, 3.3], [5.91, 1.98, 5.69], [4.97, 0.67, 7.99], [0.79, 9.48, 5.74], [5.73, 10.31, 11.09], [5.31, 5.75, 8.72], [1.16, 7.08, 4.9], [2.93, 3.07, 5.34], [7.56, 4.34, 6.68], [2.56, 9.02, 3.74], [7.32, 0.45, 3.98], [1.27, 10.56, 10.33], [5.25, 5.54, 5.48], [0.47, 4.32, 1.59], [8.48, 7.45, 2.02], [7.8, 7.4, 7.1], [5.42, 3.99, 11.15], [8.31, 5.24, 3.33], [6.75, 7.23, 4.03], [9.91, 8.78, 7.24], [1.72, 5.8, 11.11], [9.69, 3.14, 2.86], [0.29, 3.83, 10.33], [8.62, 2.14, 5.59], [6.01, 8.15, 9.65], [2.33, 0.62, 7.37], [6.28, 5.81, 1.85], [0.86, 4.65, 5.96], [3.96, 10.32, 6.25], [9.61, 6.49, 8.76], [7.0, 6.01, 10.75], [0.99, 8.96, 8.3], [10.27, 5.75, 11.17], [0.61, 2.97, 3.93], [4.24, 7.08, 3.5], [5.35, 9.95, 4.08], [2.54, 7.41, 1.59], [3.39, 10.04, 8.83], [3.3, 11.25, 0.51], [7.81, 3.9, 1.1], [0.51, 2.0, 6.15], [7.95, 8.72, 11.25], [7.64, 10.16, 9.13], [10.89, 5.36, 3.81], [1.34, 1.64, 0.05], [11.06, 11.16, 7.38], [7.32, 9.76, 2.34], [0.9, 10.83, 1.62], [5.12, 8.06, 5.86], [2.79, 3.19, 9.67], [9.81, 9.77, 1.47]], "Si": [[5.34, 9.67, 5.68], [9.37, 7.16, 7.31], [8.42, 8.99, 1.5], [5.29, 6.94, 4.71], [2.03, 9.44, 9.46], [5.82, 1.91, 7.4], [0.81, 1.08, 7.49], [4.68, 10.58, 0.97], [8.36, 3.06, 7.11], [11.09, 4.0, 2.98], [0.35, 5.03, 0.14], [0.12, 5.9, 5.23], [10.95, 10.32, 2.52], [1.39, 3.21, 5.39], [8.19, 3.78, 2.67], [3.46, 8.21, 2.65], [5.59, 6.64, 10.0], [6.36, 10.77, 3.14], [1.69, 0.1, 0.34], [6.54, 4.81, 0.56], [7.43, 6.47, 2.8], [7.23, 1.86, 4.73], [1.14, 8.63, 4.41], [2.77, 6.99, 0.05], [0.04, 9.58, 7.16], [1.4, 2.61, 10.04], [6.8, 9.46, 10.23], [3.68, 11.09, 7.62]]}}, "density": {"method": "The volume that VASP's r²SCAN+rVV10 gave after the learned potential's quench.", "known_error": "It was 4% from the measured density (root mean square) in 45 oxide glasses and dense films.", "g_per_cm3": 2.25}, "thermal_conductivity": {"method": "Calculated by the harmonic theory of Allen and Feldman, in r²SCAN+rVV10 without spin, by our plane-wave PAW DFT code. That relaxed the cell's atoms again at its volume, to 0.003 eV/Å, and found its force constants by perturbation theory, at 500 eV and Γ. They were interpolated to 4×4×4 wavevectors, with the long-ranged forces of the Born charges. A mode's diffusivity sums its couplings to the others by the heat flux, and we gave that sum's delta function a Gaussian's standard deviation of 1.5 meV, which is four spacings of the lower half of the modes. The modes have Bose–Einstein statistics, and the structure is frozen at every temperature. Anharmonicity, the long free paths of sound waves, any electrons' heat and a film's interfaces are left out.", "known_error": "It usually reads low, and it failed its check on films. For about 55 bulk oxide glasses at room temperature, it gave a median 0.8 of the measured value, and 0.65 to 1.1 for eight in ten. About a quarter of those were measured as diffusivities, which we multiplied by our own heat capacities. For 19 oxide and nitride films the median was 0.8 too, but that range was 0.5 to 1.6, and it predicted the changes between one laboratory's films no better than assuming none. In–Zn and In–Ga–Zn oxides read 0.45 to 0.75, and no oxide of Hf or Zr could be checked. Other temperatures are nearly unchecked, and the cold values can be much lower still, as Si₃N₄'s was at 100 K.", "at_300_k_w_per_m_k": 0.89, "along_x_y_and_z_at_300_k_w_per_m_k": [0.833, 0.807, 1.03], "by_temperature_w_per_m_k": {"100 K": 0.454, "150 K": 0.626, "200 K": 0.744, "250 K": 0.827, "300 K": 0.89, "400 K": 0.974, "500 K": 1.03, "600 K": 1.06}}, "dielectric_response": {"method": "Perturbation theory in r²SCAN+rVV10 by our DFT code, on a shifted 2×2×2 mesh, with the ions' part from the harmonic modes at Γ. One soft mode can dominate that part in a cell.", "known_error": "These weren't themselves checked against measurements. In 356 oxide cells both constants were a median 2% above those of a method in VASP, whose static constant erred by about 25% against measured oxides. That one was 1.6 to 1.8 times too high for five of nine films with much La or Zr, and only 0.4 to 0.6 of the four highest measured constants, those of Nb₂O₅, SrTa₂O₆, LaLuO₃ and a bismuth borate.", "electronic_dielectric_constant": 2.19, "static_dielectric_constant": 4.61, "mean_born_charges_e": {"Mg": 1.98, "O": -1.61, "Si": 3.14}}, "run_times": ["r²SCAN+rVV10 relaxation, perturbation theory with a field and Allen–Feldman sums in our DFT code (98 atoms): 501 s on 16 vCPUs (AMD EPYC)."]}